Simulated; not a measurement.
{"molecule": "RhCp(NH3)", "what": "The cross section and rate for the ionisation of ammine(cyclopentadienyl)rhodium by electrons, with its polarisability, in the gas", "formula": "C5H8NRh", "ligands": {"Cp": "cyclopentadienyl", "NH3": "ammine"}, "about": "Each species is calculated as one molecule in vacuum, in its lowest form found. Molecules are chosen to fill series, and some have never been made.", "series": ["The ions of MCp(NH3), in the gas", "The ions of RhCpL (L neutral), in the gas"], "method": {"structure": "The lowest form found of the neutral, a triplet, from starts that the learned potential OrbMol-v2 proposed. It was relaxed in ωB97X-D3(BJ), in PySCF.", "cross_section": "The binary-encounter-Bethe (BEB) model of Kim and Rudd (Phys. Rev. A 50, 3954), a formula with no fitted constant, on the binding and kinetic energies of Hartree–Fock orbitals from PySCF 2.15.1. Those are in def2-TZVP. The level with the largest share (83%) of the orbital that ωB97X-D3(BJ)'s ion lacks is moved to ωB97M-V's vertical ionisation energy, as is any that lies above that, and the others keep Hartree–Fock's energies, which are often too deep. The rates depend strongly on those levels, so they're rougher than the peak. It's the total over all the ions that a collision gives, but leaves out excitation followed by autoionisation. Orbitals of like energies are listed together. Atoms beyond Ne have that basis uncontracted, and SBKJC core potentials, after Huo and Kim (Chem. Phys. Lett. 319, 576). Ionisation from those cores is left out.", "on_G₀W₀'s_levels": "The same sum, on ωB97X-D3(BJ)'s orbitals in that basis, with their binding energies from PySCF's G₀W₀ (density-fitted, by analytic continuation), and with no level moved. Each estimates a band of the photoelectron spectrum, without spin–orbit coupling, though beyond about 20 eV a real band often breaks up into satellites. Levels that DFT puts deeper than 40 eV only keep DFT's energies, and are marked so. A level's make-up is Löwdin's, in the free atoms' orbitals. Each spin has levels of its own, which only roughly stand for the ion's multiplets.", "dipole_and_polarisability": "ωB97M-V without its VV10 term, in PySCF, with all electrons in x2c-TZVPPall and diffuse functions. The polarisability is the electronic part alone, from the dipole in small static fields."}, "checks_against_measurements": ["On 1 measured peak cross section of a transition metal's compound, BEB on Hartree–Fock's levels is off by 0.30 Å² (2.0%), but that is too few to judge. BEB on G₀W₀'s levels is off by 9.7%.", "The rates, and the cross sections away from the peak, aren't checked.", "On 23 measured first photoelectron bands of transition metals' compounds (mostly closed shells), G₀W₀ is off by a mean of 0.25 eV (2.6%) and at most 0.7 eV, which passes the limit of 5% that was set beforehand. Their deeper levels aren't checked.", "On 16 measured polarisabilities (of hydrides, halides, three metallocenes and OsO4), ωB97M-V is off by a mean of 0.31 Å³ (3.6%), which passes the limit of 6% that was set beforehand, as do its trends. It had no case like this one, so this counts as unchecked."], "vertical_ionisation_energy_eV": {"ωB97M-V": 5.93, "PBE0-D3(BJ)": 5.93, "r²SCAN-D4": 5.94, "B2GP-PLYP-D3(BJ)": 5.88, "CCSD(T)": 5.9}, "Hartree–Fock_orbitals_[binding_eV,kinetic_eV,electrons]": [[6.4, 37.6, 1, "moved to the ionisation energy"], [6.6, 38.7, 1], [8.1, 40.1, 1], [8.2, 36.8, 1], [8.8, 66.4, 1], [9.0, 62.0, 1], [9.6, 68.2, 1], [9.9, 66.2, 1], [10.3, 72.7, 2], [11.4, 61.0, 1], [12.1, 63.7, 1], [13.3, 30.1, 1], [13.4, 35.7, 5], [14.2, 34.4, 3], [14.7, 39.0, 2], [15.3, 43.1, 1], [18.4, 26.6, 2], [19.0, 35.8, 6], [19.3, 35.5, 2], [25.2, 41.0, 4], [30.8, 38.3, 2], [32.9, 49.3, 2], [60.4, 64.9, 3], [64.0, 64.8, 2], [65.4, 64.8, 1], [98.2, 43.2, 1], [101.4, 43.0, 1], [304.8, 435.9, 10], [424.8, 601.9, 2]], "BEB_cross_section_Å²": {"8 eV": 0.635, "10 eV": 1.8, "12 eV": 3.24, "15 eV": 5.59, "20 eV": 9.71, "30 eV": 15.7, "50 eV": 20.5, "70 eV": 21.4, "100 eV": 20.8, "200 eV": 16.6, "500 eV": 9.81, "1000 eV": 5.97}, "its_peak": {"eV": 72, "Å²": 21.4}, "BEB_rate_coefficient_for_Maxwellian_electrons_m³_per_s": {"kT = 2 eV": {"value": 2.1e-15, "with_the_methods'_highest_and_lowest_ionisation_energies": [2.1e-15, 2.2e-15]}, "kT = 3 eV": {"value": 1e-14, "with_the_methods'_highest_and_lowest_ionisation_energies": [1e-14, 1e-14]}, "kT = 5 eV": {"value": 4.3e-14, "with_the_methods'_highest_and_lowest_ionisation_energies": [4.3e-14, 4.4e-14]}, "kT = 10 eV": {"value": 1.7e-13, "with_the_methods'_highest_and_lowest_ionisation_energies": [1.7e-13, 1.8e-13]}}, "on_G₀W₀'s_levels": {"G₀W₀_levels_[binding_eV,kinetic_eV,electrons,make-up]": [[5.9, 47.7, 1, "52% C 2p, 33% Rh 4d"], [6.1, 50.3, 1, "63% C 2p, 34% Rh 4d"], [6.7, 68.4, 2, "92% Rh 4d"], [7.1, 66.4, 1, "84% Rh 4d"], [7.6, 69.5, 2, "92% Rh 4d"], [7.7, 69.3, 1, "88% Rh 4d"], [8.5, 38.2, 2, "75% C 2p, 22% Rh 4d"], [9.4, 51.1, 1, "45% C 2p, 45% Rh 4d"], [9.7, 54.7, 1, "54% Rh 4d, 42% C 2p"], [12.2, 36.0, 3, "73% C 2p"], [12.4, 37.0, 3, "69% C 2p"], [13.0, 34.7, 4, "68% C 2p, 24% H 1s"], [13.5, 37.9, 2, "45% N 2p, 32% C 2p"], [16.8, 26.9, 2, "54% C 2p, 30% H 1s"], [17.4, 36.6, 4, "34% C 2p, 26% H 1s"], [17.7, 36.7, 4, "46% N 2p, 28% H 1s"], [21.7, 41.9, 4, "55% C 2s, 29% C 2p"], [26.0, 39.0, 2, "63% C 2s, 24% C 2p"], [29.0, 50.2, 2, "60% N 2s, 35% H 1s"], [53.9, 65.2, 3, "99% Rh 4p", "DFT's"], [55.1, 65.3, 2, "100% Rh 4p", "DFT's"], [56.2, 65.1, 1, "99% Rh 4p", "DFT's"], [88.0, 43.8, 2, "98% Rh 4s", "DFT's"], [279.0, 435.5, 10, "99% C 1s", "DFT's"], [393.5, 601.4, 2, "100% N 1s", "DFT's"]], "BEB_cross_section_Å²": {"8 eV": 1.05, "10 eV": 2.97, "12 eV": 4.9, "15 eV": 8.2, "20 eV": 13.2, "30 eV": 20.1, "50 eV": 25.2, "70 eV": 26.0, "100 eV": 25.0, "200 eV": 19.7, "500 eV": 11.5, "1000 eV": 6.97}, "its_peak": {"eV": 68, "Å²": 26.0}, "BEB_rate_coefficient_for_Maxwellian_electrons_m³_per_s": {"kT = 2 eV": 3.3e-15, "kT = 3 eV": 1.5e-14, "kT = 5 eV": 6.1e-14, "kT = 10 eV": 2.3e-13}, "agreement": "Its first level, at 5.93 eV, is within 1% of ωB97M-V's vertical ionisation energy without its spin–orbit shift. Its peak is 21% above that on Hartree–Fock's levels, and its rate at kT = 3 eV is 49% above theirs."}, "in_ωB97M-V": {"dipole_moment_D": 5.07, "mean_polarisability_Å³": 15.4}, "atoms_in_ωB97X-D3(BJ)_Å": "Rh 0.000 0.000 0.000; C -0.693 1.123 -1.836; C 0.508 1.773 -1.425; C 1.572 0.827 -1.502; C 1.032 -0.412 -1.960; C -0.373 -0.232 -2.169; H -1.676 1.588 -1.922; H 0.598 2.817 -1.123; H 2.620 1.020 -1.271; H 1.597 -1.322 -2.160; H -1.061 -0.972 -2.579; N 0.321 0.276 2.155; H -0.537 0.512 2.643; H 0.975 1.038 2.293; H 0.710 -0.550 2.599", "run_times": ["ωB97X-D3(BJ) relaxations of a neutral species, with its vibrations, and its single points in four functionals and with spin–orbit coupling, and its ions at that structure, its Hartree–Fock orbitals and its dipole in small fields, in PySCF (15 atoms): 1,860 s on 8 vCPUs (AMD EPYC).", "ωB97X-D3(BJ) single points of a neutral and its cation, with the neutral's Hartree–Fock orbitals and G0W0 levels, in PySCF (15 atoms): 104 s on 8 vCPUs (AMD EPYC)."]}